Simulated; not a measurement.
{"property": "capture of carriers at a defect's level", "host": "α-quartz SiO₂", "formula": "SiO2", "space_group": "P3_221", "defect": "Sn on a site of Si next to an interstitial O", "symbol": "Sn_Si–O_i", "level": "(0/-1)", "series": ["Capture at the levels of Sn_Si–O_i in α-quartz SiO₂", "Capture at the (0/-1) level of Sn_Si in α-quartz SiO₂, alone and with a neighbouring defect", "Capture at the (0/-1) level of O_i in α-quartz SiO₂, alone and with a neighbouring defect"], "method": "Every value is calculated by DFT, and not measured, in our plane-wave PAW DFT code. Each is under its method's name: the screened hybrid HSE06; DD-r²SCAN, which is r²SCAN with a share of 1/ε∞ = 0.417 of unscreened exact exchange; the middle-range hybrid HISS; or plain r²SCAN, whose gap is too narrow. The cell has 144 sites, on r²SCAN's lattice, with one mean-value k-point and smooth cutoffs centred on 510 eV (HSE06 and HISS) and 540 eV (DD-r²SCAN and r²SCAN). Each charge's start came from a search of many sites, shapes and spins in r²SCAN and HSE06, on an earlier build. HSE06 relaxed those starts. To find two states that a downhill path joins, one charge's structure is then given the other charge and relaxed. Each method relaxed both states at those spins, and followed each along the line through the minima, with closed shells kept unpolarised. Lower electronic states were searched for at both minima's structures, and not at the other points. The points take a looser SCF tolerance than the default, which moved a test's energy by under 0.2 meV. Where the carrier leaves its orbital on the defect, the difference of the two curves is extended as a straight line. Levels have Kumagai and Oba's correction (Phys. Rev. B 89, 195205), and count from that method's own band edges. The ions beyond the cell are added, as a second vibration that a point charge displaces, to the relaxation energies, Huang–Rhys factors, light, barriers and cross-sections. Cross-sections follow Alkauskas, Yan and Van de Walle (Phys. Rev. B 90, 075202), on each method's anharmonic curves. All take HSE06's electron–phonon coupling with the bands within 26 meV of the edge, uncorrected for the cell's charge, and a point charge's Sommerfeld factor at HSE06's harmonic mean mass. That analysis is by our own code. There is no spin–orbit coupling, dispersion term, vibrational entropy or narrowing of the gap by vibrations.", "lab_check": {"result": "This kind missed most of the marks that were set before it was compared with measurements. Only its levels passed. The figures are HSE06's, mostly for Si, Ge and GaN, and no gate oxide or silicon nitride was checked.", "levels": "Passed in HSE06 and DD-r²SCAN, and missed in the other two. 55 of 57 were found, and missed by 0.13 eV on average (10% of the gap), and by up to 0.67. DD-r²SCAN's missed by 0.13, HISS's by 0.18 and r²SCAN's by 0.28. Differences within a host missed by 0.14 eV, which is 90% of their mean size, though those over 0.2 eV had the right sign in 93% of pairs. The only three in oxides (Ga₂O₃ and ZnO) were all about 0.4 eV too shallow (34 to 71% of their depth). HSE06's gaps of GaN and AlN are 8% too narrow, and the other hybrids' 5 to 16% too wide. Oxides' gaps may be further off.", "relaxation_energies": "Missed. 20 were too large by 0.17 eV on average (53% of the measured mean), as an offset and not a factor, and the other hybrids' were larger still. In GaN about 0.07 eV of that comes from how the measured ones are defined. Changes within a host were good to 28%, and those over 0.1 eV had the right sign in 96% of pairs. Ten phonon energies were 37% too low, largely as they leave out the ions beyond the cell.", "light": "Missed. All 16 energies were too low, by 0.45 eV on average (17%; DD-r²SCAN's missed by 12% and HISS's by 11%) and by up to 1.3 in ZnO, though changes over 0.2 eV within a host all had the right sign. Ten widths in GaN were within 11% on average, but their order was unreliable.", "cross_sections": "Missed badly. 30 of 44 got a value. The 16 that release under three times their relaxation energy were off by a median factor of 10, and by up to 10⁵. The other 14 were off by a median factor of about 6,000, and by up to 10¹⁰ or more, nearly all too low, as were all 7 at attractive centres.", "barriers": "Missed. The cross-sections' own had a value for only 11, which missed by 0.02 eV on average, or as much as their size. Of the 16 classical barriers on the curves, 8 were under 0.1 eV, and the rest were 0.12 to 2.3 eV. So a high barrier or a small cross-section here doesn't show that the real capture is slow."}, "known_error": "A random sample, of 69 levels of 25 defects, was repeated in HSE06 in a cell about twice as large, at one k-point. In gaps over 2 eV the levels moved by 0.3% of the gap on average, the relaxation energies by 1.5% of their mean and the barriers by 5% of theirs. In narrower gaps those were 1.3%, 7% and 27%, the last mostly in a few cases. Cross-sections typically moved under twofold, but at worst by over 10⁵ (in Ge). By the later, fuller set of those repeats, about one in nine distances between the minima, and one in seven Huang–Rhys factors, moved by 10% or more. Searching 26 crossings in all coordinates changed their barriers by about 20% of their mean, and lowered 5 by over 0.1 eV. In a small cell, VASP's HSE06 repeated 172 sums of the two relaxation energies to 0.3% of their mean in the wider gaps, and to 0.5% in the narrower. In one more it ended in another electronic state, and was 55% higher. A barrier that rests on an extended curve is rough. Searching 61 defects again, with three times the random moves, found a lower state at 7 of their 183 stable charges (4%).", "definitions": "Q is the mass-weighted distance along the straight line from the higher charge's minimum (x = 0) to the lower's (x = 1). A charge's relaxation energy is its energy at the other's structure above its own minimum. Its phonon energy is from the cell's curvature along Q about that minimum, and its Huang–Rhys factor counts the phonons in its relaxation. A barrier on the curves is the least classical energy at which the two states meet, with the carrier at its band's edge. Tunnelling or a crossing off the line can make a real activation energy far lower, and a repulsive centre's field adds to it. Marcus's is (released − λ)²/4λ, for the mean relaxation energy λ, where the two are within twofold. A capture is inverted if it releases more than the final charge's relaxation energy. Light's energies are vertical ones, between the level and that band's edge. They're given where they lie in the gap and both charges keep the carrier on the defect, and don't show that it glows. A width is at half height, for a Gaussian. It takes one vibration along the line for all those in the cell, and so is narrower than they would give wherever soft and stiff ones both take part. A cross-section is for direct capture by many phonons alone, into one final structure, and is the coefficient over √(3kT/m), with the density-of-states mass. It leaves out capture through excited or hydrogen-like states, other vibrations, Auger capture and light, so a real one can be far larger. The carrier is taken to be in its band, though many oxides trap holes by themselves. A host's atom between the sites, with an empty site beside it, has sometimes just swung aside by about 1 Å, with its bonds whole. A small v is a vacancy.", "notes_with_values_in_HSE06_unless_they_name_another_method": ["Some of these results are doubtful; see the notes after them."], "band_gap_eV": {"HSE06": 7.82, "DD-r²SCAN": 10.58, "HISS": 8.97, "r²SCAN": 6.61}, "level_above_valence_band_eV": {"HSE06": 3.34, "DD-r²SCAN": 4.92, "HISS": 4.08, "r²SCAN": 2.27}, "distance_between_the_minima_u½Å": {"HSE06": 6.29, "DD-r²SCAN": 6.2, "HISS": 6.43, "r²SCAN": 5.97}, "longest_move_of_an_atom_Å": {"HSE06": 0.7, "DD-r²SCAN": 0.71, "HISS": 0.75, "r²SCAN": 0.69}, "part_of_each_relaxation_energy_from_ions_beyond_the_cell_eV": 0.33, "states": [{"charge": 0, "net_spin_μB": 0, "structure_in_HSE06": "One Sn lies on a 4-fold site of Si, with 5 O at 1.90 to 2.43 Å. One O lies 0.87 Å from a 2-fold site of O, with 1 O at 1.47 Å and 1 Sn at 1.95 Å. Those two atoms are 1.95 Å apart.", "relaxation_energy_eV": {"HSE06": 2.82, "DD-r²SCAN": 3.42, "HISS": 3.35, "r²SCAN": 2.07}, "phonon_energy_meV": {"HSE06": 27, "DD-r²SCAN": 29, "HISS": 28, "r²SCAN": 27}, "Huang_Rhys_factor": {"HSE06": 95.0, "DD-r²SCAN": 110.0, "HISS": 110.0, "r²SCAN": 68.0}}, {"charge": -1, "net_spin_μB": 1, "structure_in_HSE06": "One O lies between the sites, with 1 Si at 1.69 Å, 1 Sn at 2.03 Å and 1 O at 2.09 Å. One Sn lies on a 4-fold site of Si, with 5 O at 1.93 to 2.03 Å. One O lies between the sites, with 1 Si at 1.79 Å, 1 Sn at 2.01 Å and 1 O at 2.09 Å. A 2-fold site of O is empty, 1.04 Å from the O, 1.37 Å from the Sn and 1.17 Å from the O.", "relaxation_energy_eV": {"HSE06": 4.3, "DD-r²SCAN": 4.87, "HISS": 4.67, "r²SCAN": 4.29}, "phonon_energy_meV": {"HSE06": 40, "DD-r²SCAN": 41, "HISS": 40, "r²SCAN": 39}, "Huang_Rhys_factor": {"HSE06": 100.0, "DD-r²SCAN": 110.0, "HISS": 110.0, "r²SCAN": 100.0}}], "electron_capture": {"reaction": "Sn_Si–O_i(0) + e⁻ → Sn_Si–O_i(-1)", "centre": "neutral", "energy_released_eV": {"HSE06": 4.48, "DD-r²SCAN": 5.66, "HISS": 4.89, "r²SCAN": 4.34}, "barrier_rests_on_an_extended_curve_in": "HSE06, DD-r²SCAN, HISS and r²SCAN", "barrier_on_the_curves_eV": {"HSE06": 0.07, "DD-r²SCAN": 0.01, "HISS": 0.08, "r²SCAN": 0.03}, "Marcus's_barrier_eV": {"HSE06": 0.06, "DD-r²SCAN": 0.14, "HISS": 0.05}, "emitted_light_eV": {"HSE06": 0.18, "DD-r²SCAN": 0.8, "HISS": 0.22}, "absorbed_light_that_frees_the_carrier_eV": {"HSE06": 7.31, "DD-r²SCAN": 9.08, "HISS": 8.25, "r²SCAN": 6.41}, "doubts_on_the_cross_section": "A value over 8.7e-14 cm² passes what s-wave scattering allows at 300 K, so it only shows that the capture is very fast.", "direct_multiphonon_cross_section_at_300_K_cm²": {"HSE06": 1.1e-14, "DD-r²SCAN": 1e-13, "HISS": 7.2e-15, "r²SCAN": 4.1e-14}, "its_range_among_the_hybrids_in_decades": 1.1, "in_HSE06": {"coupling_eV_per_u½Å": 0.073, "coupling_taken_at": "Sn_Si–O_i(-1)", "Sommerfeld_factor_at_300_K": 1.0, "coefficient_at_300_K_cm³_per_s": 1.8e-07, "cross_section_cm²": {"150 K": 4.9e-15, "450 K": 1.4e-14}, "its_activation_energy_near_300_K_eV": 0.02}}, "hole_capture": {"reaction": "Sn_Si–O_i(-1) + h⁺ → Sn_Si–O_i(0)", "centre": "attractive", "energy_released_eV": {"HSE06": 3.34, "DD-r²SCAN": 4.92, "HISS": 4.08, "r²SCAN": 2.27}, "barrier_on_the_curves_eV": {"HSE06": 0.09, "r²SCAN": 0.02}, "Marcus's_barrier_eV": {"HSE06": 0.0, "DD-r²SCAN": 0.04, "HISS": 0.0}, "emitted_light_eV": {"HSE06": 0.52, "DD-r²SCAN": 1.5, "HISS": 0.73, "r²SCAN": 0.2}, "its_width_at_0_K_eV": {"DD-r²SCAN": 0.69}, "absorbed_light_that_frees_the_carrier_eV": {"HSE06": 7.64, "DD-r²SCAN": 9.78, "HISS": 8.75, "r²SCAN": 6.56}, "doubts_on_the_cross_section": "In HSE06, DD-r²SCAN and HISS the curves cross close to the minimum at which the coupling was taken, where a coupling that is linear in the move vanishes, so the cross-section may be off tenfold or more, mostly by being too small. An attractive centre often captures much faster through its hydrogen-like states.", "direct_multiphonon_cross_section_at_300_K_cm²": {"HSE06": 3.8e-15, "DD-r²SCAN": 6.8e-18, "HISS": 2e-15}, "its_range_among_the_hybrids_in_decades": 2.7, "in_HSE06": {"coupling_eV_per_u½Å": 0.024, "coupling_taken_at": "Sn_Si–O_i(-1)", "Sommerfeld_factor_at_300_K": 63.0, "coefficient_at_300_K_cm³_per_s": 2.2e-08, "cross_section_cm²": {"150 K": 4.9e-15, "450 K": 3.9e-15}, "its_activation_energy_near_300_K_eV": 0.0}}, "agreement_between_methods": {"the_level_lies": {"in the gap's lower half": "HSE06, DD-r²SCAN, HISS and r²SCAN"}, "the_lower_barrier_on_the_curves_is": {"neither, within 0.05 eV or both too high": "HSE06 and r²SCAN", "the electron's": "DD-r²SCAN and HISS"}, "the_electron's_capture_is": {"inverted": "HSE06, DD-r²SCAN, HISS and r²SCAN"}, "the_hole's_capture_is": {"inverted": "HSE06, DD-r²SCAN, HISS and r²SCAN"}, "range_of_λ_among_the_hybrids_as_percent_of_its_mean": 15}, "atoms_in_HSE06": {"orbital_that_takes_the_carrier": "By Löwdin's projections at x = 0.5 and one k-point, which can make like atoms differ, it has 49% on O1 (mostly p) and 46% on O2 (mostly p), and 0% on the half of the atoms that is furthest from the defect.", "bonds_and_near_distances_that_change_most_Å_from_0_to_-1": ["O2–O1 1.472 → 2.094", "Si1–O1 2.350 → 1.787", "O2–Sn1 2.429 → 2.031", "Si1–O7 1.601 → 1.687", "Si1–O6 1.602 → 1.660", "Sn1–O1 1.953 → 2.007"], "columns": "atom | place at x = 0, in Å from the defect's middle | move to x = 1, in Å | moments at x = 0 and 1, in μB | Bader charges likewise", "nearest_atoms": ["Sn1 | -0.98 -0.03 -0.03 | 0.30 0.07 0.17 | 0.00 0.00 | 2.61 2.63", "O1 | 0.98 0.03 0.03 | 0.25 -0.62 0.22 | 0.00 0.51 | -0.65 -1.10", "O2 | 0.90 0.80 1.28 | -0.34 0.18 0.18 | 0.00 0.46 | -0.88 -1.17", "O3 | -1.52 1.72 -0.53 | 0.09 -0.06 -0.04 | 0.00 0.00 | -1.47 -1.51", "O4 | -1.90 -0.60 1.54 | -0.04 -0.06 -0.10 | 0.00 0.00 | -1.47 -1.52", "O5 | -1.12 -1.40 -1.36 | 0.10 0.17 0.05 | 0.00 0.00 | -1.48 -1.51", "Si1 | 1.79 -0.23 2.21 | -0.13 0.03 -0.27 | 0.00 0.01 | 3.33 3.34", "O6 | 3.18 -0.52 1.46 | 0.09 0.19 0.07 | 0.00 0.00 | -1.67 -1.67", "O7 | 1.91 0.67 3.53 | -0.02 -0.07 -0.13 | 0.00 0.01 | -1.67 -1.66"]}, "curves_in_HSE06": {"columns": "x | Q in u½Å | the cell's energy in eV above its own minimum, of Sn_Si–O_i(0) | of Sn_Si–O_i(-1). Brackets mark a point that the curve leaves out, as one charge's electrons are changing their state there or before it, and a dash one that wasn't obtained.", "points": ["-0.82 | -5.16 | 2.579 | (6.209)", "-0.60 | -3.76 | 1.389 | (5.183)", "-0.40 | -2.49 | 0.608 | (4.515)", "-0.21 | -1.33 | 0.167 | (4.136)", "0.00 | 0.00 | 0.000 | (3.969)", "0.17 | 1.05 | 0.090 | (3.846)", "0.33 | 2.10 | 0.338 | 2.808", "0.50 | 3.14 | 0.718 | 1.681", "0.67 | 4.19 | 1.222 | 0.784", "0.83 | 5.24 | 1.830 | 0.203", "1.00 | 6.29 | 2.489 | 0.000", "1.14 | 7.16 | 3.059 | 0.147", "1.28 | 8.05 | 3.708 | 0.598", "1.43 | 9.00 | (4.531) | 1.386", "1.60 | 10.04 | – | 2.548"]}, "host_crystal": {"primitive_cell_Å": ["4.9192 0.0000 0.0000", "-2.4596 4.2602 0.0000", "0.0000 0.0000 5.4160"], "supercell_matrix": [[-2, 1, 0], [-2, -3, 0], [2, 1, 2]], "nearest_image_Å": 13, "means_over_directions_in_r²SCAN": {"optical_permittivity": 2.4, "static_permittivity": 4.5, "mean_longitudinal_optical_phonon_meV": 124}, "masses_of_one_band_and_valley_in_HSE06": {"electron": {"density_of_states": 0.49, "harmonic_mean": 0.49}, "hole": {"density_of_states": 4.2, "harmonic_mean": 3.0}}}, "notes_on_the_results": {"notes_with_values_in_HSE06_unless_they_name_another_method": ["At the other charge's structure Sn_Si–O_i(0) has a lower electronic state than the one whose values are given: by 0.28 eV in HSE06 (net spin 0 μB), 0.97 eV in DD-r²SCAN (net spin 0 μB), 0.64 eV in HISS (net spin 0 μB) and 0.16 eV in r²SCAN (net spin 2 μB).", "When the lowest Sn_Si–O_i(0) was given an electron, it relaxed to a state 2.75 eV above the lowest Sn_Si–O_i(-1).", "In HSE06, DD-r²SCAN, HISS and r²SCAN the carrier changes its orbital on the defect between the minima. The curves keep to one orbital, so barriers beyond that change are less sure.", "In HSE06, DD-r²SCAN, HISS and r²SCAN an atom moves by over 0.6 Å, so one straight vibration describes the change only roughly.", "A level that involves a strongly relaxed state can depend on the cell. "]}, "run_times": ["HSE06 relaxation and search for lower electronic states in our DFT code, 4 runs (145 atoms): 18 to 28 s each on one H100.", "HSE06 in our DFT code: both charges' relaxations, the points of both curves, and the searches for lower electronic states (145 atoms): 152 s on one H100.", "HSE06 relaxation of the perfect supercell, and band edges in the primitive cell, in our DFT code (144 atoms): 15 s on one H200.", "HSE06 electron–phonon couplings with the band edges in our DFT code (145 atoms): 112 s on one H100.", "DD-r²SCAN in our DFT code: both charges' relaxations, the points of both curves, and the searches for lower electronic states (145 atoms): 281 s on one H100.", "DD-r²SCAN relaxation of the perfect supercell, and band edges in the primitive cell, in our DFT code (144 atoms): 14 s on one H200.", "HISS in our DFT code: both charges' relaxations, the points of both curves, and the searches for lower electronic states (145 atoms): 214 s on one H100.", "HISS relaxation of the perfect supercell, and band edges in the primitive cell, in our DFT code (144 atoms): 24 s on one H200.", "r²SCAN in our DFT code: both charges' relaxations, the points of both curves, and the searches for lower electronic states (145 atoms): 751 s on 32 vCPUs (AMD EPYC 9755).", "r²SCAN relaxation of the perfect supercell, and band edges in the primitive cell, in our DFT code (144 atoms): 10 s on 32 vCPUs (AMD EPYC)."]}